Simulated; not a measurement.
{"formula": "KCu2IBr2", "space_group": "P2_1/m", "property": "band gap", "method": {"name": "HSE06, without phonons or spin–orbit coupling, but for the values that name the coupling", "program": "dft", "known_error": "In our tests on 80 compounds of Cu or Ag, HSE06 missed the measured gap by 0.35 eV on average, and was usually too narrow."}, "notes": ["The change that spin–orbit coupling makes to the gap is from HSE06 made self-consistent with it.", "The remaining notes are on the crystal's structure and ground state.", "r²SCAN binds monovalent Cu in halides too weakly against divalent Cu and the metal, by 0.3 to 0.5 eV for each Cu atom in our tests against measurement. So it makes the real CuCl, CuBr and CuI unstable, and halides with less Cu too stable."], "structure": {"cell": {"a": 7.692, "b": 5.286, "c": 8.548, "beta": 110.22}, "sites": [["K", "2e", 0.1736, 0.25, 0.3646], ["Cu", "4f", 0.3907, 0.4996, 0.8482], ["I", "2e", 0.708, 0.25, 0.9246], ["Br", "2e", 0.0994, 0.25, 0.7191], ["Br", "2e", 0.6091, 0.25, 0.3976]], "relaxed_in": "r²SCAN+rVV10", "starting_structure": "a calculated one from the Open Quantum Materials Database"}, "values": {"band_gap_eV": 3.3, "gap_type": "direct", "valence_top_at": "Γ", "conduction_bottom_at": "Γ", "least_direct_gap_eV": 3.3, "band_gap_with_spin_orbit_eV": 3.21, "least_direct_gap_with_spin_orbit_eV": 3.21}, "ground_state": {"method": "r²SCAN+rVV10", "program": "dft", "energy_above_hull_meV_per_atom": 12, "band_gap_eV": 2.32, "band_gap_with_spin_orbit_eV": 2.26, "magnetic_order": "none"}, "run_times": {"this_property": ["HSE06 single point with band energies (12 atoms, 45 k-points, bands at 7 k-points): 33 s on 16 vCPUs (Intel Xeon).", "HSE06 single point (12 atoms, 12 k-points): 16 s on 16 vCPUs (Intel Xeon).", "HSE06+SOC single point (12 atoms, 12 k-points): 45 s on 16 vCPUs (Intel Xeon).", "Together these used 25 vCPU-minutes."]}}